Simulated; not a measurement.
{"formula": "CuU3O10", "space_group": "P-1", "property": "dielectric response", "method": {"name": "r²SCAN finite displacements for the vibrations and the Born charges, by forces and Berry phases, and HSE06 perturbation theory for the electronic permittivity, at 0 K, in its magnetic order", "program": "dft", "known_error": "In our tests of this method on magnetic insulators in which HSE06 gave a value, most of them with a U, the electronic permittivity was typically 5% from the measured one (12 crystals, whose mean errors reached 10%), and the static one typically 7% (15, many measured at room temperature, whose mean errors reached 21%)."}, "notes": ["Perturbation theory here doesn't take r²SCAN with spin, so the electronic permittivity is HSE06's, on the same structure.", "The indices and the reflectance, at normal incidence, hold well below the gap and above the vibrations, and the polarisability is by Clausius and Mossotti's relation. A single permittivity is a mean over directions, and the single index and the reflectance follow from the mean electronic permittivity. The principal indices are listed lowest first, and the birefringence is their spread.", "Tensors have x along a and y in the plane of a and b, and a Born tensor is that of the atom at its site's listed position, with a row for each direction of the field. An element's sites are numbered in the structure's order.", "The listed frequencies are harmonic, at Γ and transverse, with each degenerate set given once. Stability away from Γ wasn't calculated.", "The values leave out spin–orbit coupling.", "The remaining notes are on the crystal's structure and ground state.", "With spin–orbit coupling a gap in r²SCAN is usually too narrow, so it needn't be nearer the real one than the gap without.", "r²SCAN can choose the wrong magnetic order, or give one to a crystal that really has none."], "caution": "Some of these results are doubtful; see the notes after them.", "values": {"static_permittivity": 12.8, "electronic_permittivity": 4.26, "ionic_permittivity": 8.57, "refractive_index": 2.06, "principal_refractive_indices": [1.98, 2.044, 2.166], "birefringence": 0.186, "reflectance_below_the_gap": 0.121, "electronic_polarisability_Å3_per_formula_unit": 25.6, "static_permittivity_tensor": [[11.6, -0.4, 0.9], [-0.4, 10.9, -0.8], [0.9, -0.8, 15.9]], "electronic_permittivity_tensor": [[4.21, -0.2, 0.26], [-0.2, 4.1, -0.08], [0.26, -0.08, 4.49]], "born_charges_e": [{"site": "Cu", "mean": 2.41, "tensor": [[2.24, -0.05, -0.02], [-0.32, 2.69, 0.12], [-0.02, 0.33, 2.3]]}, {"site": "U1", "mean": 6.77, "tensor": [[6.98, -1.07, 1.04], [-0.93, 6.62, -0.82], [0.19, -0.29, 6.7]]}, {"site": "U2", "mean": 6.21, "tensor": [[6.24, 0.33, -0.2], [0.44, 5.6, -0.05], [0.23, -0.53, 6.8]]}, {"site": "O1", "mean": -2.23, "tensor": [[-1.96, 0.53, -1.41], [0.46, -1.44, -0.02], [-1.4, 0, -3.3]]}, {"site": "O2", "mean": -1.47, "tensor": [[-2.14, -1.09, 0.7], [-0.84, -1.32, 0.42], [0.31, 0.27, -0.95]]}, {"site": "O3", "mean": -2.45, "tensor": [[-1.73, 1.44, -0.31], [1.54, -3.58, -0.96], [-0.12, -0.96, -2.04]]}, {"site": "O4", "mean": -2.31, "tensor": [[-3.23, -1.61, 1.5], [-1.86, -1.81, 1.09], [2.05, 1.35, -1.91]]}, {"site": "O5", "mean": -2.33, "tensor": [[-1.79, 0.95, -0.78], [0.88, -2.1, -0.13], [-1.16, -0.15, -3.11]]}], "infrared_active_frequencies_cm-1": [91, 114, 134, 145, 154, 170, 209, 231, 234, 249, 259, 273, 303, 312, 361, 405, 472, 558, 643, 699, 819], "permittivity_that_each_adds": [0.31, 0.34, 0.31, 0.42, 0.37, 0.64, 0.1, 0.42, 0.61, 0.17, 0.14, 0.22, 0.42, 0.2, 1.01, 0.72, 0.54, 0.67, 0.39, 0.39, 0.19], "other_optical_frequencies_cm-1": [88, 96, 111, 151, 187, 206, 209, 252, 256, 280, 302, 307, 388, 456, 538, 635, 803, 833], "highest_polar_longitudinal_frequency_cm-1": 934}, "structure": {"cell": {"a": 5.608, "b": 5.62, "c": 7.59, "alpha": 71.04, "beta": 69.92, "gamma": 70.61}, "sites": [["Cu", "1a", 0, 0, 0], ["U", "1b", 0, 0, 0.5], ["U", "2i", 0.4547, 0.5445, 0.7701], ["O", "2i", 0.0821, 0.9274, 0.7492], ["O", "2i", 0.2392, 0.3296, 0.8619], ["O", "2i", 0.2909, 0.6869, 0.4689], ["O", "2i", 0.3141, 0.2346, 0.3521], ["O", "2i", 0.3061, 0.7019, 0.0363]], "relaxed_in": "r²SCAN", "starting_structure": "a calculated one from the Materials Project"}, "ground_state": {"method": "r²SCAN", "program": "dft", "energy_above_hull_meV_per_atom": 0, "magnetic_order": "antiferromagnetic"}, "notes_on_the_results": {"notes": ["Of the 8.57 that the ions add to the mean permittivity, 1.01 comes from the vibration at 361 cm⁻¹ (kinetic energy 88% O) and 0.72 from that at 405 cm⁻¹ (87% O). The lowest vibration that adds 0.1 or more is at 91 cm⁻¹ (67% Cu, 21% O and 12% U), and adds 0.31. The polar vibrations' mean frequency, weighted by what each adds and taken over inverse squares, is 211 cm⁻¹.", "The lowest optical vibration's kinetic energy is 95% O, and the highest one's 92% O.", "Where the gap without exact exchange is narrow or closed, as it is here, HSE06's electronic permittivity can be far off.", "The structure's symmetry forbids piezoelectricity.", "For comparison, the crystal was relaxed again and calculated wholly in PBEsol, with a U of 7 eV on Cu. Its volume there is 1.0% smaller. Its gap on the k-mesh is then 1.47 eV. That gives a mean electronic permittivity of 5.48 and a static one of 15.1, with the lowest vibration at 86 cm⁻¹. That relaxation, and any run in PBEsol with phonons or Berry phases, count in this record's times, but not in its values.", "The remaining notes are on the crystal's structure and ground state.", "Without a U, the gap in r²SCAN of a compound with moments on an open d shell can be several times too narrow."]}, "run_times": {"this_property": ["r²SCAN finite-difference Γ-point phonons with their ground state (28 atoms, 64 k-points, spin-polarised): 2.7 h on 16 vCPUs (Intel Xeon).", "r²SCAN single point with Berry-phase polarisation, 43 runs (28 atoms, 140 k-points, spin-polarised): 3.7 to 14 min each on 16 vCPUs, summing to 6.2 h.", "HSE06 single point (28 atoms, 24 k-points, spin-polarised): 7.9 min on 16 vCPUs (AMD EPYC).", "HSE06 DFPT permittivity and Born charges with their ground state (28 atoms, 24 k-points, spin-polarised): 50 min on 32 vCPUs (Intel Xeon).", "PBEsol+U single point, 3 runs (28 atoms, spin-polarised): from 32 s (24 k-points) to 1.8 min (105 k-points) on 16 vCPUs (AMD EPYC), summing to 2.9 min.", "PBEsol+U search for the lowest filling of the orbitals (28 atoms, 8 k-points, spin-polarised, light settings): 34 s on 4 vCPUs (AMD EPYC).", "PBEsol+U relaxation (28 atoms, 24 k-points, spin-polarised, 8 steps): 2.8 min on 16 vCPUs (AMD EPYC).", "PBEsol+U single point with band energies, 2 runs (28 atoms, 105 k-points, spin-polarised): 1.8 min (bands at 77 k-points) and 2.2 min (bands at 109 k-points) on 16 vCPUs (AMD EPYC).", "PBEsol+U DFPT Γ-point phonons, permittivity and Born charges with their ground state (28 atoms, 64 k-points, 64-point k-mesh for the field's response in a reduced basis, spin-polarised): 2.8 h on 32 vCPUs (Intel Xeon).", "Together these used 264 vCPU-hours."]}}